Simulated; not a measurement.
{"formula": "FeRh2Pt", "space_group": "P4/mmm", "property": "magnetic ground state among collinear orders", "method": {"name": "r²SCAN", "program": "dft", "known_error": "On metals of V to Ni other than oxides and halides in our tests, it told rightly whether a magnet has a net moment or is an antiferromagnet in 82 of 96, made strong magnets' net moments 14% too large on average, and gave moments to 13 of 22 that have no magnetic order. Its competing phases and elements may have used one too. Put on one zero, their energies agreed within 0.13 meV per atom in nine of ten, but about one magnetic run in fifty ended in another state."}, "notes": ["The moments are spins alone, and a site's is that within a sphere whose radius is about 0.4 of its atom's shortest bond.", "The values with spin–orbit coupling rest on a further run, with no atom moved and the spins started along c. All the others leave it out.", "The polarisation is averaged over about 0.1 eV.", "Moments that are too large can reverse the polarisation's sign, as they do in iron.", "In our tests r²SCAN made most magnetic metals' net moments too large, a few by over half. A weak moment can be several times too large, and even a large one may not be real."], "caution": "Some of these results are doubtful; see the notes after them.", "values": {"magnetic_order": "ferromagnetic", "kind_of_order_is_decided_in_this_method": true, "net_moment_μB_per_formula_unit": 4.26, "magnetisation_T": 0.9, "site_moments_μB": {"Fe": 3.44, "Rh": 0.41, "Pt": 0.19}, "spin_polarisation_at_fermi_level_percent": 13, "with_spin_orbit": {"sizes_of_spin_moments_μB": {"Fe": 3.43, "Rh": 0.41, "Pt": 0.19}, "net_spin_moment_μB_per_formula_unit": 4.26}, "without_it_on_the_same_k_points": {"sizes_of_spin_moments_μB": {"Fe": 3.44, "Rh": 0.42, "Pt": 0.2}, "net_spin_moment_μB_per_formula_unit": 4.28}, "list_of_orders": [{"order": "parallel spins", "energy_meV_per_magnetic_atom": 0}, {"order": "spins opposed in none of the Fe–Fe pairs at 3.78 Å and 1/4 at 3.83 Å", "energy_meV_per_magnetic_atom": 47}, {"order": "spins opposed in none of the Fe–Fe pairs at 3.78 Å and all at 3.83 Å", "energy_meV_per_magnetic_atom": 74}, {"order": "spins opposed in all of the Fe–Fe pairs at 3.78 Å and half at 3.83 Å", "energy_meV_per_magnetic_atom": 77}]}, "structure": {"cell": {"a": 3.827, "c": 3.786}, "sites": [["Fe", "1a", 0, 0, 0], ["Rh", "2e", 0, 0.5, 0.5], ["Pt", "1c", 0.5, 0.5, 0]], "relaxed_in": "r²SCAN", "starting_structure": "a calculated one from the Alexandria database"}, "ground_state": {"method": "r²SCAN", "program": "dft", "energy_above_hull_meV_per_atom": 0}, "notes_on_the_results": {"notes": ["By their coarse meshes of k-points, the list's energies can be several meV off.", "This is the lowest state found from nine collinear starts. The list's distances and energies, per Fe, are from rougher runs with fewer k-points, on the structure relaxed from parallel spins. With the two compared states relaxed and with the full k-points, the best other state of short period (spins opposed in none of the pairs at 3.78 Å and all at 3.83 Å) lies 68 meV per Fe higher. An order that turns over less often, as with two layers up and two down, or unevenly, as with one spin in four, lies closer to parallel spins, at +47 meV per Fe in the rougher runs, but isn't counted as the best other state. The list leaves out further states, from +82 up."]}}